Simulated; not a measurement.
{"formula": "Zr2Pd2InSb", "space_group": "I-42d", "property": "lattice thermal conductivity", "of": {"temperature_K": 300}, "method": {"name": "the phonons' Boltzmann equation with three-phonon, four-phonon and isotope scattering, and wave-like tunnelling between branches, on forces from r²SCAN", "program": "The DFT code, phono3py 4.13 and FourPhonon 1.3, with our own scripts for the force constants", "known_error": "In our test of r²SCAN near 300 K on 44 crystals that are bonded in three dimensions, it lay typically 13% above single crystals' measured values and 50% above polycrystals', and one in ten was off by a factor of 2."}, "notes": ["The conductivity is a mean over directions, for the perfect lattice as it is at 0 K, whether or not that survives to this temperature.", "The force constants were fitted to the forces in 118 randomly displaced supercells, with Born charges found by perturbation theory with r²SCAN.", "The strongest bonds set the cubic forces' share, which says little of a loosely held atom.", "The carriers' medians are weighted by the heat that each mode carries, and that of the free path needn't be the product of the other two. These medians follow whichever modes still carry the heat, so more scattering can raise them.", "Branches are counted from the lowest at each wavevector.", "The phonons' mesh has 810 wavevectors, and a listed mode's share of the heat is that of all its equivalent wavevectors together. The modes nearest Γ also stand for the longer waves that the mesh misses, so their shares, and those of the lowest frequencies, depend on the mesh.", "Tunnelling between branches is in the conductivity, and is left out of the shares of the heat and of the medians.", "The crystal is taken as perfectly ordered, and any mixing of its elements on one kind of site, as in a solid solution, would usually lower the conductivity, and greatly if their masses differ widely.", "Wavevectors q are in the reciprocal axes of the conventional cell.", "The values leave out spin–orbit coupling.", "The remaining notes are on the crystal's structure and ground state.", "In an intermetallic compound, boride, carbide or silicide of a transition metal, the gap in r²SCAN can be too wide as well as too narrow."], "values": {"conductivity_W_per_m_K": 12, "conductivity_by_axis_W_per_m_K": {"a": 12, "b": 12, "c": 11}, "isotopically_pure_conductivity_W_per_m_K": 12, "conductivity_in_100_nm_grains_W_per_m_K": 6.5, "conductivity_by_axis_within_one_100_nm_grain_W_per_m_K": {"a": 6.7, "b": 6.7, "c": 6.1}, "frequency_below_which_heat_is_carried_in_100_nm_grains_cm-1": {"50%": 81, "90%": 159}, "percent_of_heat_by_the_lowest_three_branches_in_100_nm_grains": 54, "lattice_thermal_diffusivity_mm2_per_s": 6.4, "isochoric_heat_capacity_MJ_per_m3_K": 1.84, "heat_carriers": {"median_free_path_nm": 72, "median_speed_km_per_s": 2.5, "median_lifetime_ps": 22, "percent_of_heat_capacity_that_carries_half_the_heat": 1.3}, "frequency_below_which_heat_is_carried_cm-1": {"50%": 58, "90%": 141}, "percent_of_heat_by_frequency_cm-1": {"0 to 20": 10, "20 to 40": 24, "40 to 60": 17, "60 to 80": 15, "80 to 100": 13, "100 to 120": 7, "120 to 140": 4, "140 to 160": 4, "160 to 180": 4, "over 180": 2}, "percent_of_heat_by_branch": {"1": 22, "2": 21, "3": 28, "4": 3, "5": 3, "6": 2, "7 to 36": 21}, "modes_that_carry_the_most_heat": [{"branch": 3, "at": "q = (1/9, 0, 0)", "equivalent_wavevectors": 4, "frequency_cm-1": 28, "speed_km_per_s": 4.8, "lifetime_ps": 130, "percent_of_heat": 4.0}, {"branch": 3, "at": "q = (1/9, 0, 1/5)", "equivalent_wavevectors": 8, "frequency_cm-1": 39, "speed_km_per_s": 4.8, "lifetime_ps": 70, "percent_of_heat": 3.6}, {"branch": 2, "at": "q = (1/9, 0, 0)", "equivalent_wavevectors": 4, "frequency_cm-1": 16, "speed_km_per_s": 2.7, "lifetime_ps": 240, "percent_of_heat": 2.4}, {"branch": 3, "at": "q = (0, 0, 1/5)", "equivalent_wavevectors": 2, "frequency_cm-1": 25, "speed_km_per_s": 4.7, "lifetime_ps": 180, "percent_of_heat": 2.3}, {"branch": 1, "at": "q = (1/9, 0, 0)", "equivalent_wavevectors": 4, "frequency_cm-1": 16, "speed_km_per_s": 2.7, "lifetime_ps": 220, "percent_of_heat": 2.2}, {"branch": 2, "at": "q = (1/9, 0, 1/5)", "equivalent_wavevectors": 8, "frequency_cm-1": 22, "speed_km_per_s": 2.7, "lifetime_ps": 130, "percent_of_heat": 2.2}, {"branch": 1, "at": "q = (1/9, 0, 1/5)", "equivalent_wavevectors": 8, "frequency_cm-1": 19, "speed_km_per_s": 2.4, "lifetime_ps": 170, "percent_of_heat": 2.1}, {"branch": 3, "at": "q = (1/9, 1/9, 1/5)", "equivalent_wavevectors": 8, "frequency_cm-1": 49, "speed_km_per_s": 4.8, "lifetime_ps": 44, "percent_of_heat": 2.0}], "heat_capacity_weighted_anharmonic_linewidth_percent_of_frequency": 0.46, "cubic_forces_at_classical_thermal_displacements_percent_of_harmonic": 14, "four_phonon_percent_of_heat_carrying_phonons_scattering": 5, "tunnelling_percent_of_conductivity": 3}, "structure": {"cell": {"a": 6.351, "c": 12.755}, "sites": [["Zr", "8c", 0, 0, 0.2455], ["Pd", "8d", 0.2559, 0.25, 0.125], ["In", "4a", 0, 0, 0], ["Sb", "4b", 0, 0, 0.5]], "relaxed_in": "r²SCAN", "starting_structure": "a calculated one from the Open Quantum Materials Database"}, "ground_state": {"method": "r²SCAN", "program": "dft", "energy_above_hull_meV_per_atom": 0, "magnetic_order": "none"}, "notes_on_the_results": {"notes": ["The conductivity would be 5% higher without four-phonon scattering, and 1% lower in the relaxation-time approximation.", "Our own correction for the longest sound waves, which phono3py's mesh samples poorly, gives 11% of the conductivity.", "The grains' walls are taken to scatter every phonon. The conductivity in grains includes 0.39 W/(m K) of tunnelling, which was calculated again with the walls' scattering added to the modes' widths. The values by axis within one grain include tunnelling.", "Tunnelling isn't calculated again for the mean values without four-phonon scattering and with one isotope of each element, but is held at 0.40 W/(m K).", "By the fitted force constants, the lowest optical mode at Γ is 104 cm⁻¹, moving the atoms mostly perpendicular to c, with 49% of its kinetic energy on In, 31% on Pd and 13% on Sb; and the lowest mode of the waves that double the cell, at the zone-boundary point q = (0, 0, 1), is 66 cm⁻¹, moving the atoms mostly perpendicular to c, with 36% of its kinetic energy on Pd, 23% on Zr, 22% on In and 20% on Sb. A mode can be low because its atoms are heavy, so these shares needn't show which atom is held most loosely.", "A separate calculation of its harmonic spectrum, by frozen waves, found no imaginary mode at its own wavevectors."]}, "run_times": {"this_property": ["Drawing of randomly displaced supercells: 2 s on 4 vCPUs (AMD EPYC).", "r²SCAN single point, 112 runs: from 11 s (36 atoms, 12 k-points) to 43 s (60 atoms, 16 k-points) on 16 vCPUs (AMD EPYC), summing to 40 min.", "r²SCAN single point, 10 runs (36 atoms, 9 k-points): 30 to 38 s each on 4 vCPUs (AMD EPYC), summing to 5.8 min.", "r²SCAN DFPT permittivity and Born charges with their ground state (12 atoms, 147 k-points, 8×8×8 k-mesh for the density and further k-points of its own for the field's response): 1.9 min on 16 vCPUs (AMD EPYC).", "phono3py and FourPhonon, phonon Boltzmann transport with three-phonon scattering and randomly sampled four-phonon processes, after a fit of force constants to given forces (12 atoms, 810 three-phonon q-points): 6.8 min on 16 vCPUs (AMD EPYC).", "Together these used 13 vCPU-hours."]}}